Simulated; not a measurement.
{"formula": "CdGeP2", "space_group": "I-42d", "property": "core-level shift in X-ray photoemission", "of": {"line": "Cd 3d", "reference": "cadmium, in space group 194"}, "method": {"name": "r²SCAN without spin–orbit coupling, with a core electron taken out of one atom in a supercell of 64 atoms, and the valence electrons relaxed (ΔSCF). Our own script subtracts the reference crystal's result", "program": "VASP 6.6.1, with our DFT code and pydefect 0.10.1 for a charged supercell's images", "known_error": "In our tests on 31 lines of mostly covalent crystals with a gap and no oxygen or halogen, it missed the measured shifts by 0.3 eV on average, usually too high, and by about 0.9 in diamond, AlN and ZnS, while in ionic oxides most shifts were about 1 eV too high."}, "notes": ["The hole leaves the supercell charged. The screening part includes a correction of +0.17 eV for its periodic images, with the electrons' permittivity of 10.8 to 10.9 that our DFT code gives in r²SCAN.", "Counted from the valence band's top, as the known error's measurements of such crystals are too, a shift tells as much of that top as of the atom's charge. Counted from the Fermi level, as most spectra are, the line would lie higher by up to that top's real distance from the conduction band. The top is r²SCAN's, whose error differs between kinds of state, so a small shift between two crystals with unlike tops may be the functional's.", "A positive shift is a higher binding energy than the reference's. The initial-state part is from the level's depth in the ground state, and the screening part is positive where the hole is screened less well than in the reference. Satellites, vibrations and surfaces are left out.", "The level's depth is from the crystal's own cell, and the screening part from two runs of the supercell with the same settings, with the hole and without. There the hole's atom is a species of its own, and the others may have softer PAW files.", "The reference was calculated at its measured structure.", "The remaining notes are on the crystal's structure and ground state.", "The gap in r²SCAN is typically 20 to 30% too narrow, by our tests."], "values": {"binding_energy_from_the_valence_band_top_eV": 404.49, "binding_energy_shift_eV": -0.71, "initial_state_part_eV": -1.26, "screening_part_eV": 0.55, "counted_from": "the valence band's top", "reference_counted_from": "the Fermi level"}, "structure": {"cell": {"a": 5.76, "c": 10.828}, "sites": [["Cd", "4a", 0, 0, 0], ["Ge", "4b", 0, 0, 0.5], ["P", "8d", 0.2834, 0.25, 0.125]], "relaxed_in": "r²SCAN", "starting_structure": "a measured one from the Crystallography Open Database"}, "ground_state": {"method": "r²SCAN", "program": "our DFT code", "energy_above_hull_meV_per_atom": 0, "magnetic_order": "none"}, "run_times": {"this_property": ["Our DFT code, r²SCAN DFPT permittivity and Born charges with their ground state (8 atoms, 5×5×5 k-mesh, 8×8×8 non-uniform k-mesh for the field's response in a reduced basis): 91 s on 16 vCPUs (AMD EPYC).", "pydefect, image-charge correction: 4 s on 4 vCPUs (AMD EPYC).", "Its runs, timed or not, include those on its reference."]}}